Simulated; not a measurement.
{"material": "amorphous SiO₂/largely crystalline HfO₂ with an oxide layer of 50% La and 50% Tm", "family": "dipole layers between amorphous silica and largely crystalline hafnia", "design": {"dopant": "La", "codopant": "Tm", "share": 50}, "added_cations_1e14_per_cm2": {"La": 3.63, "Tm": 3.63}, "method": "Learned potentials made this structure. NEP89 quenched the two films, and PET-MAD relaxed them, and then, with every mass set to 25 u, melted the middle of the stack at 5000 K, held it at 3200 K for 4.5 ps, cooled it to 1400 K in 9 ps and then to 100 K, and relaxed it. r²SCAN in our DFT code at 500 eV (PAW, Γ point, dipole correction) then relaxed it for up to 12 steps, towards 0.12 eV/Å. Atoms tagged 0 stayed where the potentials put them, and those tagged 2 moved as one body. The undoped stacks' and crystalline oxides' values were calculated beforehand in our DFT code, with the same PAW files. A threshold shift is the vacuum step of a blank, which is the same stack with a layer of HfO₂, less this stack's. The learned potential is poor for open 4f shells, so it melted Lu in place of Tm, and only the DFT relaxation tells the two apart. There Tm is trivalent, with its 4f electrons held in the core, so their levels are left out of the gap.", "check_against_measurements": "This method missed its check: for six elements, differences between mean shifts were 0.32 V off, where 0.25 was allowed and predicting no change gives 0.44. That supports a large change's direction, and not its size. The other quantities are unchecked. No measured shift was compared for Tm.", "limits": "There is no silicon channel, gate metal or fixed charge, and the layer was put at the interface by hand. The potentials have no explicit long-range electrostatics. PET-MAD's energies favour large dipoles more than r²SCAN's do, so it probably exaggerates differences between layers. The slab's free faces can set its gap. The melt's height is fixed by an assumed volume for each oxide, which the added thickness mostly repeats.", "note": "This is one small glass. Its step scatters from glass to glass by 0.6 to 1.2 V, depending on the layer, so only the mean of many is a prediction. A state's shares are as our DFT code divides it among the atoms, and another division would give other shares.", "caution": "Some of these results are doubtful; see the notes after them.", "zero_of_the_shifts": "The blank only adds HfO₂ to HfO₂, which should shift nothing, yet its vacuum step lies 0.26 ± 0.05 V from that of the stack with no layer, for an unknown cause. So the zero of these shifts is unsure by about that much, and those from the blank were mostly more negative than the measured ones.", "threshold_shift_of_all_cells_V": {"mean": -0.441, "standard_error": 0.075, "cells": 128, "mean_from_the_stack_with_no_layer": -0.177}, "r2SCAN": {"vacuum_step_hafnia_less_silica_eV": -1.273, "slab_gap_eV": 4.423, "highest_filled_state_shares": {"O": 0.94, "Si": 0.0, "Hf": 0.02, "Tm": 0.01, "La": 0.03}, "lowest_empty_state_shares": {"O": 0.39, "Si": 0.0, "Hf": 0.58, "Tm": 0.0, "La": 0.02}, "threshold_shift_V": -0.367, "largest_force_left_eV_per_angstrom": 0.712, "dopants": {"La": {"effective_coordination_number": 5.51, "oxygen_bond_angstrom": 2.429, "share_of_its_oxygens_on_Si": 0.35, "share_of_its_oxygens_on_Hf": 0.7}, "Tm": {"effective_coordination_number": 5.23, "oxygen_bond_angstrom": 2.201, "share_of_its_oxygens_on_Si": 0.33, "share_of_its_oxygens_on_Hf": 0.72}}, "Si_O_Si_bridges": 42, "oxygens_on_one_Si": 12, "O_O_bonds": 0}, "HSE06_on_that_structure": {"vacuum_step_hafnia_less_silica_eV": -1.406, "slab_gap_eV": 5.422}, "structure_from_the_learned_potentials": {"cell_angstrom": [10.5, 10.5, 29.0], "elements": "O O Si O Si O Si O O O O Si O Si O O Si O O O O O O Si O O O O Si O O O Si Si Si O O Si O O Si O Si O O Si Si O O Si O Si Si O Si Si O O O O O O O O O O O Si O O Si Si O O Hf Hf O O O Hf Hf O O O O Hf Hf O Hf O Hf Hf O O O O O O O Hf Hf O O O O O O O O O Hf Hf O O O Hf Hf O O Hf O Hf O O O O Hf O Hf Hf O Hf Hf O O O O O Hf O Hf O O O Tm La O O O O O La O O O O Tm Tm La O Tm La O O", "tags": "00001100111011010101000000110000100001011011001110101111010001100100101011122122111212212221211121221111211112211212122221222111222112221212122111111111111111111111", "positions_angstrom": [[2.664, 7.051, 7.414], [5.564, 3.476, 7.886], [6.219, 0.589, 6.916], [2.446, 10.055, 8.826], [4.21, 6.087, 13.392], [8.346, 9.435, 11.454], [6.163, 3.412, 6.385], [1.375, 8.033, 5.382], [6.513, 10.129, 13.222], [6.863, 6.536, 10.024], [0.107, 7.024, 12.192], [8.824, 4.387, 7.203], [2.35, 3.246, 12.244], [5.517, 10.476, 14.522], [7.292, 1.156, 8.028], [1.433, 5.37, 10.619], [5.41, 6.345, 5.892], [4.223, 7.052, 9.775], [6.736, 7.254, 5.583], [0.08, 10.131, 10.114], [0.376, 8.959, 7.633], [8.032, 5.595, 7.883], [9.531, 3.603, 8.444], [0.558, 3.048, 8.466], [3.46, 4.846, 8.464], [6.916, 9.828, 6.181], [2.97, 7.058, 13.224], [6.209, 2.596, 10.281], [0.179, 8.973, 6.035], [4.008, 6.889, 5.198], [3.392, 2.081, 8.486], [5.607, 4.732, 5.568], [2.131, 3.89, 10.801], [7.649, 8.38, 6.373], [3.836, 6.4, 8.342], [9.908, 4.815, 6.063], [5.872, 1.86, 5.919], [9.377, 0.148, 11.047], [5.21, 6.528, 7.49], [1.299, 7.883, 9.898], [10.454, 0.475, 13.961], [7.77, 8.082, 7.984], [5.486, 6.908, 10.797], [9.513, 6.678, 9.768], [9.162, 8.438, 5.736], [3.307, 0.58, 7.864], [8.082, 6.782, 8.964], [9.792, 0.906, 12.468], [4.776, 8.983, 17.945], [0.934, 4.253, 5.957], [5.01, 5.811, 11.938], [4.21, 3.451, 8.75], [7.036, 1.357, 9.692], [4.914, 1.41, 14.174], [1.039, 9.268, 9.092], [6.727, 9.601, 11.689], [0.987, 2.714, 5.336], [3.761, 3.637, 10.373], [1.383, 4.032, 7.487], [1.86, 5.415, 5.324], [4.829, 0.07, 7.612], [1.164, 2.921, 9.93], [8.562, 1.33, 10.299], [2.594, 0.757, 6.409], [7.766, 3.491, 6.404], [1.448, 10.451, 13.807], [0.278, 0.039, 5.528], [2.464, 6.873, 5.794], [5.813, 8.275, 11.588], [0.528, 1.597, 7.717], [0.441, 6.71, 10.641], [1.073, 1.298, 6.187], [8.647, 3.985, 15.459], [0.5, 5.499, 18.006], [9.625, 5.437, 19.614], [2.587, 8.797, 23.382], [1.117, 8.8, 21.988], [9.982, 0.01, 20.022], [9.088, 8.808, 21.781], [2.589, 1.795, 23.381], [1.34, 7.407, 17.228], [2.657, 0.169, 19.392], [0.76, 4.892, 15.385], [1.442, 0.048, 23.802], [2.115, 9.19, 16.609], [2.588, 5.293, 23.379], [0.005, 3.546, 22.266], [10.14, 3.539, 20.203], [7.842, 5.299, 23.366], [3.886, 7.046, 23.751], [5.251, 7.048, 22.276], [3.704, 8.938, 19.658], [3.885, 0.046, 23.756], [3.239, 6.812, 16.212], [2.535, 3.577, 19.618], [4.38, 9.263, 14.71], [9.088, 1.798, 21.784], [7.685, 9.392, 18.366], [1.12, 5.296, 21.983], [5.249, 0.047, 22.278], [3.14, 5.556, 19.802], [6.901, 3.989, 13.46], [4.094, 5.253, 18.186], [3.789, 4.609, 14.007], [3.834, 8.801, 21.795], [2.411, 7.399, 19.053], [8.07, 6.752, 19.474], [2.452, 2.843, 16.069], [5.214, 0.002, 20.085], [6.363, 8.799, 21.982], [5.252, 3.546, 22.275], [10.111, 3.946, 16.861], [8.606, 4.403, 18.161], [6.366, 1.796, 21.989], [8.475, 6.614, 14.579], [0.007, 7.048, 22.264], [9.086, 8.606, 19.577], [9.138, 7.051, 23.734], [6.695, 0.045, 23.8], [7.84, 8.799, 23.367], [9.091, 5.3, 21.78], [10.278, 6.13, 13.957], [1.441, 3.548, 23.802], [9.137, 0.05, 23.744], [3.838, 1.794, 21.795], [10.143, 8.334, 17.848], [4.902, 7.923, 16.218], [5.204, 3.523, 20.173], [7.843, 1.796, 23.371], [0.003, 0.05, 22.268], [3.886, 3.543, 23.751], [6.117, 0.252, 18.21], [9.284, 1.811, 19.496], [6.366, 5.299, 21.981], [6.696, 3.551, 23.796], [1.444, 7.045, 23.797], [10.496, 7.144, 20.228], [9.136, 3.549, 23.737], [6.962, 5.248, 15.059], [3.837, 5.294, 21.795], [3.827, 2.104, 19.726], [1.119, 1.799, 21.986], [6.697, 7.049, 23.795], [10.379, 2.14, 17.771], [3.766, 4.501, 16.242], [1.992, 0.896, 17.214], [5.863, 4.337, 16.41], [7.466, 1.601, 18.826], [6.604, 6.976, 16.645], [9.421, 10.076, 14.76], [0.552, 7.52, 15.263], [8.482, 8.592, 16.116], [6.326, 10.171, 15.964], [4.511, 1.552, 17.913], [6.276, 0.076, 10.464], [10.252, 4.301, 13.05], [8.812, 2.984, 13.552], [2.255, 8.638, 14.434], [6.359, 5.236, 18.682], [4.754, 6.969, 20.171], [1.588, 3.347, 14.163], [5.026, 2.977, 12.372], [5.387, 6.582, 14.43], [10.472, 1.978, 14.652]]}, "structure_after_r2SCAN": {"cell_angstrom": [10.5, 10.5, 29.0], "elements": "O O Si O Si O Si O O O O Si O Si O O Si O O O O O O Si O O O O Si O O O Si Si Si O O Si O O Si O Si O O Si Si O O Si O Si Si O Si Si O O O O O O O O O O O Si O O Si Si O O Hf Hf O O O Hf Hf O O O O Hf Hf O Hf O Hf Hf O O O O O O O Hf Hf O O O O O O O O O Hf Hf O O O Hf Hf O O Hf O Hf O O O O Hf O Hf Hf O Hf Hf O O O O O Hf O Hf O O O Tm La O O O O O La O O O O Tm Tm La O Tm La O O", "tags": "00001100111011010101000000110000100001011011001110101111010001100100101011122122111212212221211121221111211112211212122221222111222112221212122111111111111111111111", "positions_angstrom": [[2.664, 7.051, 7.414], [5.564, 3.476, 7.886], [6.219, 0.589, 6.916], [2.446, 10.055, 8.826], [4.298, 6.08, 13.417], [8.401, 9.438, 11.482], [6.163, 3.412, 6.385], [1.375, 8.033, 5.382], [6.559, 10.303, 13.103], [6.931, 6.549, 10.051], [0.193, 7.292, 11.971], [8.824, 4.387, 7.203], [2.424, 3.299, 12.186], [5.604, 10.62, 14.442], [7.292, 1.156, 8.028], [1.487, 5.392, 10.55], [5.41, 6.345, 5.892], [4.276, 7.022, 9.782], [6.736, 7.254, 5.583], [0.108, 10.044, 10.097], [0.376, 8.959, 7.633], [8.032, 5.595, 7.883], [9.531, 3.603, 8.444], [0.558, 3.048, 8.466], [3.46, 4.846, 8.464], [6.916, 9.828, 6.181], [3.054, 7.011, 13.095], [6.275, 2.547, 10.306], [0.179, 8.973, 6.035], [4.008, 6.889, 5.198], [3.392, 2.081, 8.486], [5.607, 4.732, 5.568], [2.186, 3.919, 10.745], [7.649, 8.38, 6.373], [3.836, 6.4, 8.342], [9.908, 4.815, 6.063], [5.872, 1.86, 5.919], [9.438, 0.126, 11.024], [5.21, 6.528, 7.49], [1.436, 7.837, 9.741], [10.681, 0.759, 13.833], [7.77, 8.082, 7.984], [5.537, 6.901, 10.815], [9.587, 6.684, 9.66], [9.162, 8.438, 5.736], [3.307, 0.58, 7.864], [8.112, 6.787, 8.951], [9.97, 0.952, 12.336], [5.039, 9.346, 17.622], [0.934, 4.253, 5.957], [5.107, 5.784, 11.958], [4.21, 3.451, 8.75], [7.081, 1.32, 9.677], [4.789, 1.43, 14.056], [1.071, 9.247, 9.059], [6.773, 9.612, 11.643], [0.987, 2.714, 5.336], [3.824, 3.643, 10.353], [1.383, 4.032, 7.487], [1.86, 5.415, 5.324], [4.829, 0.07, 7.612], [1.192, 2.934, 9.92], [8.616, 1.282, 10.25], [2.594, 0.757, 6.409], [7.766, 3.491, 6.404], [1.639, 10.614, 13.79], [0.278, 0.039, 5.528], [2.464, 6.873, 5.794], [5.86, 8.278, 11.612], [0.528, 1.597, 7.717], [0.522, 6.743, 10.504], [1.073, 1.298, 6.187], [8.914, 4.248, 15.259], [0.81, 5.827, 17.773], [9.946, 5.874, 19.284], [2.774, 9.283, 22.987], [1.304, 9.286, 21.593], [10.172, 0.475, 19.659], [9.275, 9.294, 21.386], [2.776, 2.281, 22.986], [1.444, 7.61, 16.797], [2.817, 0.664, 18.901], [0.792, 5.469, 15.186], [1.629, 0.534, 23.407], [2.399, 9.358, 16.373], [2.775, 5.779, 22.984], [0.192, 4.032, 21.871], [10.464, 3.952, 19.831], [8.029, 5.784, 22.971], [4.073, 7.532, 23.356], [5.438, 7.533, 21.881], [3.884, 9.422, 19.239], [4.072, 0.532, 23.362], [3.131, 6.892, 15.85], [3.043, 4.155, 18.612], [4.732, 9.261, 14.759], [9.275, 2.283, 21.389], [7.855, 9.84, 18.056], [1.307, 5.782, 21.588], [5.436, 0.533, 21.883], [3.565, 6.094, 19.323], [7.005, 4.07, 13.397], [4.622, 6.114, 17.66], [3.916, 4.608, 14.102], [4.021, 9.287, 21.401], [2.672, 7.787, 18.675], [8.371, 7.178, 19.093], [2.052, 3.301, 16.092], [5.302, 0.57, 19.665], [6.55, 9.284, 21.587], [5.439, 4.032, 21.88], [10.463, 4.222, 16.611], [8.942, 4.722, 17.905], [6.553, 2.281, 21.594], [8.47, 6.914, 14.314], [0.194, 7.533, 21.869], [9.316, 9.052, 19.191], [9.326, 7.536, 23.339], [6.882, 0.531, 23.405], [8.028, 9.284, 22.972], [9.278, 5.785, 21.386], [10.287, 6.517, 13.739], [1.628, 4.033, 23.407], [9.324, 0.536, 23.349], [4.025, 2.28, 21.4], [10.304, 8.746, 17.457], [4.952, 7.74, 16.283], [5.329, 4.034, 19.789], [8.03, 2.282, 22.976], [0.19, 0.536, 21.874], [4.073, 4.029, 23.356], [6.341, 0.68, 17.774], [9.398, 2.262, 19.183], [6.553, 5.784, 21.586], [6.883, 4.037, 23.402], [1.631, 7.53, 23.402], [10.748, 7.632, 19.85], [9.323, 4.035, 23.342], [7.149, 5.385, 14.948], [4.024, 5.779, 21.4], [4.024, 2.474, 19.24], [1.306, 2.284, 21.592], [6.884, 7.535, 23.4], [10.411, 2.345, 17.458], [4.029, 4.297, 16.481], [1.755, 1.023, 16.774], [6.171, 4.437, 16.352], [7.586, 2.057, 18.504], [6.843, 7.122, 16.49], [9.618, 10.58, 14.831], [0.619, 7.996, 14.895], [8.524, 8.916, 15.83], [6.597, 10.782, 15.741], [4.745, 2.176, 17.426], [6.338, -0.003, 10.354], [10.354, 4.65, 12.87], [8.994, 3.219, 13.362], [2.588, 8.791, 14.226], [6.782, 5.553, 18.458], [5.017, 7.49, 19.821], [1.717, 3.929, 14.02], [5.099, 3.006, 12.361], [5.46, 6.618, 14.43], [10.762, 2.327, 14.336]]}, "notes_on_the_results": {"known_limit": "Where our DFT code holds a lanthanide's 4f shell in the core, it uses pslibrary's PAW files with an added f projector. That projector was set by agreement with VASP, so a repeat in VASP isn't wholly independent. "}, "run_times": ["melt and quench of 2 cells with the learned potential PET-MAD, 64 runs (164 atoms): 2,121 to 5,505 s each on 4 vCPUs (AMD EPYC, Intel Xeon).", "r²SCAN relaxation in our DFT code, 128 runs (164 atoms): 119 to 1,366 s each on 16 vCPUs (AMD EPYC, Intel Xeon).", "HSE06 single point in our DFT code, 4 runs (164 atoms): 464 to 1,400 s each on 16 vCPUs (AMD EPYC, Intel Xeon)."]}